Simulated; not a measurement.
{"series": "Ions by the loss of X from TeX2, in the gas", "what_changes": "the ligand X", "about": "These values are gathered from the members' own records, and the series may have further members that aren't given here. A pair of members is compared in the methods that have both. The methods disagree on it if two put it in opposite orders, each by more than any stated margin, and it's otherwise too close to tell if one is within that margin. Signs are counted likewise. A percentage is null where the mean size is within the margin. Agreement between methods doesn't show that they're right.", "quantities": [{"quantity": "the threshold at 0 K of dissociative attachment, with the electron on what is lost, in eV", "methods_and_checks": ["A threshold is the least energy that an electron has to bring for the parts at rest, with no barrier or resonance calculated, and a negative one means that the step gives out energy. Single points in PySCF, in a triple-zeta basis with diffuse functions (quadruple zeta for CCSD(T)), on ωB97X-D3(BJ) structures, with a shared spin–orbit shift and, unless the value is vertical, zero-point energy. A member may never have been made. Each ion has the lowest form that any start reached. Other isomers weren't searched for, and may lie lower. Thresholds of attachment aren't checked against measurements."], "members": [{"member": "e⁻ + TeMe2 → TeMe + CH3⁻ (X = Me)", "ωB97M-V": 2.13, "PBE0-D3(BJ)": 2.27, "r²SCAN-D4": 2.15, "B2GP-PLYP-D3(BJ)": 2.19, "CCSD(T)": 2.14}, {"member": "e⁻ + TeEt2 → TeEt + C2H5⁻ (X = Et)", "ωB97M-V": 2.35, "PBE0-D3(BJ)": 2.49, "r²SCAN-D4": 2.37, "B2GP-PLYP-D3(BJ)": 2.43, "CCSD(T)": 2.38}, {"member": "e⁻ + Te(iPr)2 → Te(iPr) + iPr⁻ (X = iPr, isopropyl)", "note": "Te(iPr) keeps 1 imaginary mode, of up to 65i cm⁻¹, which pushing the atoms that way didn't remove.", "ωB97M-V": 2.31, "PBE0-D3(BJ)": 2.39, "r²SCAN-D4": 2.24, "B2GP-PLYP-D3(BJ)": 2.38, "CCSD(T)": 2.32}, {"member": "e⁻ + Te(tBu)2 → Te(tBu) + tBu⁻ (X = tBu, tert-butyl)", "ωB97M-V": 2.03, "PBE0-D3(BJ)": 2.06, "r²SCAN-D4": 1.88, "B2GP-PLYP-D3(BJ)": 2.07, "CCSD(T)": 2.01}, {"member": "e⁻ + Te(CF3)2 → Te(CF3) + CF3⁻ (X = CF3, trifluoromethyl)", "ωB97M-V": 0.35, "PBE0-D3(BJ)": 0.58, "r²SCAN-D4": 0.53, "B2GP-PLYP-D3(BJ)": 0.41, "CCSD(T)": 0.38}, {"member": "e⁻ + Te(vinyl)2 → Te(vinyl) + C2H3⁻ (X = vinyl, vinyl)", "ωB97M-V": 1.87, "PBE0-D3(BJ)": 2.06, "r²SCAN-D4": 1.96, "B2GP-PLYP-D3(BJ)": 2.02, "CCSD(T)": 1.94}, {"member": "e⁻ + TePh2 → TePh + Ph⁻ (X = Ph)", "ωB97M-V": 1.53, "PBE0-D3(BJ)": 1.71, "r²SCAN-D4": 1.61, "B2GP-PLYP-D3(BJ)": 1.72}, {"member": "e⁻ + Te(SiH3)2 → Te(SiH3) + SiH3⁻ (X = SiH3, silyl)", "ωB97M-V": 1.23, "PBE0-D3(BJ)": 1.36, "r²SCAN-D4": 1.28, "B2GP-PLYP-D3(BJ)": 1.45, "CCSD(T)": 1.27}, {"member": "e⁻ + Te(SiMe3)2 → Te(SiMe3) + SiMe3⁻ (X = SiMe3, trimethylsilyl)", "ωB97M-V": 2.06, "PBE0-D3(BJ)": 2.21, "r²SCAN-D4": 2.11, "B2GP-PLYP-D3(BJ)": 2.22, "CCSD(T)": 2.04}, {"member": "e⁻ + TeF2 → TeF + F⁻ (X = F)", "ωB97M-V": 0.28, "PBE0-D3(BJ)": 0.32, "r²SCAN-D4": 0.37, "B2GP-PLYP-D3(BJ)": 0.23, "CCSD(T)": 0.36}, {"member": "e⁻ + TeCl2 → TeCl + Cl⁻ (X = Cl)", "ωB97M-V": -1.08, "PBE0-D3(BJ)": -0.96, "r²SCAN-D4": -1.01, "B2GP-PLYP-D3(BJ)": -1.04, "CCSD(T)": -1.02}, {"member": "e⁻ + TeBr2 → TeBr + Br⁻ (X = Br)", "ωB97M-V": -1.3, "PBE0-D3(BJ)": -1.17, "r²SCAN-D4": -1.23, "B2GP-PLYP-D3(BJ)": -1.22, "CCSD(T)": -1.27}, {"member": "e⁻ + TeI2 → TeI + I⁻ (X = I)", "ωB97M-V": -1.54, "PBE0-D3(BJ)": -1.39, "r²SCAN-D4": -1.5, "B2GP-PLYP-D3(BJ)": -1.39, "CCSD(T)": -1.49}, {"member": "e⁻ + Te(NCO)2 → Te(NCO) + NCO⁻ (X = NCO, isocyanato)", "ωB97M-V": -1.03, "PBE0-D3(BJ)": -0.92, "r²SCAN-D4": -0.95, "B2GP-PLYP-D3(BJ)": -1.01, "CCSD(T)": -1.05}, {"member": "e⁻ + Te(NH2)2 → Te(NH2) + NH2⁻ (X = NH2, amido)", "ωB97M-V": 1.62, "PBE0-D3(BJ)": 1.7, "r²SCAN-D4": 1.6, "B2GP-PLYP-D3(BJ)": 1.61, "CCSD(T)": 1.6}, {"member": "e⁻ + Te(NHMe)2 → Te(NHMe) + NHMe⁻ (X = NHMe, methylamido)", "ωB97M-V": 1.62, "PBE0-D3(BJ)": 1.67, "r²SCAN-D4": 1.54, "B2GP-PLYP-D3(BJ)": 1.64, "CCSD(T)": 1.66}, {"member": "e⁻ + Te(NMe2)2 → Te(NMe2) + NMe2⁻ (X = NMe2, dimethylamido)", "ωB97M-V": 1.26, "PBE0-D3(BJ)": 1.24, "r²SCAN-D4": 1.07, "B2GP-PLYP-D3(BJ)": 1.28, "CCSD(T)": 1.34}, {"member": "e⁻ + Te(NEtMe)2 → Te(NEtMe) + NEtMe⁻ (X = NEtMe, ethylmethylamido)", "ωB97M-V": 1.14, "PBE0-D3(BJ)": 1.13, "r²SCAN-D4": 0.94, "B2GP-PLYP-D3(BJ)": 1.15, "CCSD(T)": 1.2}, {"member": "e⁻ + Te(OH)2 → Te(OH) + OH⁻ (X = OH, hydroxo)", "ωB97M-V": 1.11, "PBE0-D3(BJ)": 1.19, "r²SCAN-D4": 1.16, "B2GP-PLYP-D3(BJ)": 1.07, "CCSD(T)": 1.12}, {"member": "e⁻ + Te(OMe)2 → Te(OMe) + OCH3⁻ (X = OMe, methoxo)", "ωB97M-V": 0.83, "PBE0-D3(BJ)": 0.82, "r²SCAN-D4": 0.78, "B2GP-PLYP-D3(BJ)": 0.86, "CCSD(T)": 0.91}, {"member": "e⁻ + Te(OEt)2 → Te(OEt) + OEt⁻ (X = OEt, ethoxo)", "ωB97M-V": 0.75, "PBE0-D3(BJ)": 0.74, "r²SCAN-D4": 0.67, "B2GP-PLYP-D3(BJ)": 0.77, "CCSD(T)": 0.82}, {"member": "e⁻ + Te(OiPr)2 → Te(OiPr) + OiPr⁻ (X = OiPr, isopropoxo)", "ωB97M-V": 0.69, "PBE0-D3(BJ)": 0.69, "r²SCAN-D4": 0.61, "B2GP-PLYP-D3(BJ)": 0.71, "CCSD(T)": 0.76}, {"member": "e⁻ + Te(SH)2 → Te(SH) + SH⁻ (X = SH, sulfanyl)", "ωB97M-V": -0.12, "PBE0-D3(BJ)": 0.02, "r²SCAN-D4": -0.07, "B2GP-PLYP-D3(BJ)": -0.04, "CCSD(T)": -0.11}, {"member": "e⁻ + Te(SMe)2 → Te(SMe) + SMe⁻ (X = SMe, methanethiolato)", "ωB97M-V": 0.3, "PBE0-D3(BJ)": 0.43, "r²SCAN-D4": 0.33, "B2GP-PLYP-D3(BJ)": 0.38, "CCSD(T)": 0.31}], "agreement": {"margin": 0.05, "all methods": {"on_each_member's_sign": {"agree": 23, "disagree": 0, "too_close_to_tell": 1}, "on_each_pair's_order": {"agree": 261, "disagree": 7, "too_close_to_tell": 8}}, "PBE0-D3(BJ) against ωB97M-V": {"on_each_member's_sign": {"agree": 23, "disagree": 0, "too_close_to_tell": 1}, "on_each_pair's_order": {"agree": 263, "disagree": 0, "too_close_to_tell": 13}, "mean_difference": 0.0938, "mean_absolute_difference_as_percent_of_the_mean_size": 7.7, "mean_absolute_difference_in_changes_between_members_as_percent_of_their_mean_size": 6.2}, "r²SCAN-D4 against ωB97M-V": {"on_each_member's_sign": {"agree": 24, "disagree": 0}, "on_each_pair's_order": {"agree": 263, "disagree": 3, "too_close_to_tell": 10}, "mean_difference": 0.00208, "mean_absolute_difference_as_percent_of_the_mean_size": 6.2, "mean_absolute_difference_in_changes_between_members_as_percent_of_their_mean_size": 8.0}, "B2GP-PLYP-D3(BJ) against ωB97M-V": {"on_each_member's_sign": {"agree": 23, "disagree": 0, "too_close_to_tell": 1}, "on_each_pair's_order": {"agree": 264, "disagree": 2, "too_close_to_tell": 10}, "mean_difference": 0.0625, "mean_absolute_difference_as_percent_of_the_mean_size": 5.6, "mean_absolute_difference_in_changes_between_members_as_percent_of_their_mean_size": 5.8}, "CCSD(T) against ωB97M-V": {"on_each_member's_sign": {"agree": 23, "disagree": 0}, "on_each_pair's_order": {"agree": 244, "disagree": 0, "too_close_to_tell": 9}, "mean_difference": 0.033, "mean_absolute_difference_as_percent_of_the_mean_size": 3.2, "mean_absolute_difference_in_changes_between_members_as_percent_of_their_mean_size": 3.0}}}, {"quantity": "the threshold at 0 K of dissociative ionisation, in eV", "methods_and_checks": ["A threshold is the least energy that an electron has to bring for the parts at rest, with no barrier or resonance calculated, and a negative one means that the step gives out energy. Single points in PySCF, in a triple-zeta basis with diffuse functions (quadruple zeta for CCSD(T)), on ωB97X-D3(BJ) structures, with a shared spin–orbit shift and, unless the value is vertical, zero-point energy. A member may never have been made. Each ion has the lowest form that any start reached. Other isomers weren't searched for, and may lie lower. The check that follows covers only the members that are marked as within it. On 16 measured thresholds of dissociative ionisation (of halomethanes, three hydrides and three carbonyls), ωB97M-V is off by a mean of 0.25 eV (2.1%), which passes the limit of 3% that was set beforehand, as do its trends."], "members": [{"member": "e⁻ + TeMe2 → TeMe⁺ + CH3 + 2 e⁻ (X = Me)", "ωB97M-V": 10.55, "PBE0-D3(BJ)": 10.52, "r²SCAN-D4": 10.33, "B2GP-PLYP-D3(BJ)": 10.44, "CCSD(T)": 10.52}, {"member": "e⁻ + Te(iPr)2 → Te(iPr)⁺ + iPr + 2 e⁻ (X = iPr, isopropyl)", "ωB97M-V": 10.13, "PBE0-D3(BJ)": 10.02, "r²SCAN-D4": 9.84, "B2GP-PLYP-D3(BJ)": 10.07, "CCSD(T)": 10.19}, {"member": "e⁻ + Te(tBu)2 → Te(tBu)⁺ + tBu + 2 e⁻ (X = tBu, tert-butyl)", "ωB97M-V": 9.87, "PBE0-D3(BJ)": 9.7, "r²SCAN-D4": 9.52, "B2GP-PLYP-D3(BJ)": 9.83, "CCSD(T)": 9.96}, {"member": "e⁻ + Te(CF3)2 → Te(CF3)⁺ + CF3 + 2 e⁻ (X = CF3, trifluoromethyl)", "ωB97M-V": 11.46, "PBE0-D3(BJ)": 11.25, "r²SCAN-D4": 11.19, "B2GP-PLYP-D3(BJ)": 11.28, "CCSD(T)": 11.37}, {"member": "e⁻ + Te(vinyl)2 → Te(vinyl)⁺ + C2H3 + 2 e⁻ (X = vinyl, vinyl)", "ωB97M-V": 10.84, "PBE0-D3(BJ)": 10.79, "r²SCAN-D4": 10.6, "B2GP-PLYP-D3(BJ)": 10.82, "CCSD(T)": 10.87}, {"member": "e⁻ + TePh2 → TePh⁺ + Ph + 2 e⁻ (X = Ph)", "ωB97M-V": 10.62, "PBE0-D3(BJ)": 10.48, "r²SCAN-D4": 10.27, "B2GP-PLYP-D3(BJ)": 10.67}, {"member": "e⁻ + Te(SiH3)2 → Te(SiH3)⁺ + SiH3 + 2 e⁻ (X = SiH3, silyl)", "ωB97M-V": 11.21, "PBE0-D3(BJ)": 11.19, "r²SCAN-D4": 11.07, "B2GP-PLYP-D3(BJ)": 11.16, "CCSD(T)": 11.15}, {"member": "e⁻ + Te(SiMe3)2 → Te(SiMe3)⁺ + SiMe3 + 2 e⁻ (X = SiMe3, trimethylsilyl)", "ωB97M-V": 10.91, "PBE0-D3(BJ)": 10.81, "r²SCAN-D4": 10.67, "B2GP-PLYP-D3(BJ)": 10.87, "CCSD(T)": 10.9}, {"member": "e⁻ + TeF2 → TeF⁺ + F + 2 e⁻ (X = F)", "ωB97M-V": 12.8, "PBE0-D3(BJ)": 12.7, "r²SCAN-D4": 12.76, "B2GP-PLYP-D3(BJ)": 12.69, "CCSD(T)": 12.82}, {"member": "e⁻ + TeCl2 → TeCl⁺ + Cl + 2 e⁻ (X = Cl)", "ωB97M-V": 11.4, "PBE0-D3(BJ)": 11.39, "r²SCAN-D4": 11.34, "B2GP-PLYP-D3(BJ)": 11.28, "CCSD(T)": 11.35}, {"member": "e⁻ + TeBr2 → TeBr⁺ + Br + 2 e⁻ (X = Br)", "ωB97M-V": 10.65, "PBE0-D3(BJ)": 10.74, "r²SCAN-D4": 10.69, "B2GP-PLYP-D3(BJ)": 10.64, "CCSD(T)": 10.67}, {"member": "e⁻ + TeI2 → TeI⁺ + I + 2 e⁻ (X = I)", "ωB97M-V": 9.87, "PBE0-D3(BJ)": 9.95, "r²SCAN-D4": 9.82, "B2GP-PLYP-D3(BJ)": 9.87, "CCSD(T)": 9.84}, {"member": "e⁻ + Te(NCO)2 → Te(NCO)⁺ + NCO + 2 e⁻ (X = NCO, isocyanato)", "ωB97M-V": 11.2, "PBE0-D3(BJ)": 11.16, "r²SCAN-D4": 11.02, "B2GP-PLYP-D3(BJ)": 11.26, "CCSD(T)": 11.27}, {"member": "e⁻ + Te(NH2)2 → Te(NH2)⁺ + NH2 + 2 e⁻ (X = NH2, amido)", "note": "The methods disagree on the spin of Te(NH2)⁺: the singlet is lower in ωB97M-V, by up to 0.02 eV. The relaxed Te(NH2)⁺ is taken as the triplet in every method.", "ωB97M-V": 10.44, "PBE0-D3(BJ)": 10.36, "r²SCAN-D4": 10.2, "B2GP-PLYP-D3(BJ)": 10.34, "CCSD(T)": 10.46}, {"member": "e⁻ + Te(NHMe)2 → Te(NHMe)⁺ + NHMe + 2 e⁻ (X = NHMe, methylamido)", "note": "The triplet of Te(NHMe)⁺ lies too close to its singlet to be sure of its spin. In ωB97M-V, Te(NHMe)⁺ is a mixture of spins (⟨S²⟩ is 0.38, against 0.00 for a pure singlet), and no energy is corrected for that.", "ωB97M-V": 9.78, "PBE0-D3(BJ)": 9.7, "r²SCAN-D4": 9.53, "B2GP-PLYP-D3(BJ)": 9.72, "CCSD(T)": 9.76}, {"member": "e⁻ + Te(NMe2)2 → Te(NMe2)⁺ + NMe2 + 2 e⁻ (X = NMe2, dimethylamido)", "note": "In ωB97M-V, Te(NMe2)⁺ is a mixture of spins (⟨S²⟩ is 0.24, against 0.00 for a pure singlet), and no energy is corrected for that.", "ωB97M-V": 9.25, "PBE0-D3(BJ)": 9.13, "r²SCAN-D4": 8.92, "B2GP-PLYP-D3(BJ)": 9.15, "CCSD(T)": 9.19}, {"member": "e⁻ + Te(NEtMe)2 → Te(NEtMe)⁺ + NEtMe + 2 e⁻ (X = NEtMe, ethylmethylamido)", "note": "The triplet of Te(NEtMe)⁺ lies too close to its singlet to be sure of its spin. In ωB97M-V, Te(NEtMe)⁺ is a mixture of spins (⟨S²⟩ is 0.25, against 0.00 for a pure singlet), and no energy is corrected for that.", "ωB97M-V": 9.11, "PBE0-D3(BJ)": 8.99, "r²SCAN-D4": 8.76, "B2GP-PLYP-D3(BJ)": 9.03, "CCSD(T)": 9.09}, {"member": "e⁻ + Te(OH)2 → Te(OH)⁺ + OH + 2 e⁻ (X = OH, hydroxo)", "ωB97M-V": 11.43, "PBE0-D3(BJ)": 11.35, "r²SCAN-D4": 11.32, "B2GP-PLYP-D3(BJ)": 11.35, "CCSD(T)": 11.48}, {"member": "e⁻ + Te(OMe)2 → Te(OMe)⁺ + OCH3 + 2 e⁻ (X = OMe, methoxo)", "ωB97M-V": 10.64, "PBE0-D3(BJ)": 10.49, "r²SCAN-D4": 10.41, "B2GP-PLYP-D3(BJ)": 10.6, "CCSD(T)": 10.76}, {"member": "e⁻ + Te(OiPr)2 → Te(OiPr)⁺ + OiPr + 2 e⁻ (X = OiPr, isopropoxo)", "ωB97M-V": 10.49, "PBE0-D3(BJ)": 10.31, "r²SCAN-D4": 10.21, "B2GP-PLYP-D3(BJ)": 10.45, "CCSD(T)": 10.64}, {"member": "e⁻ + Te(SH)2 → Te(SH)⁺ + SH + 2 e⁻ (X = SH, sulfanyl)", "note": "The singlet of Te(SH)⁺ lies too close to its triplet to be sure of its spin.", "ωB97M-V": 10.69, "PBE0-D3(BJ)": 10.72, "r²SCAN-D4": 10.61, "B2GP-PLYP-D3(BJ)": 10.6, "CCSD(T)": 10.65}, {"member": "e⁻ + Te(SMe)2 → Te(SMe)⁺ + SMe + 2 e⁻ (X = SMe, methanethiolato)", "note": "The singlet of Te(SMe)⁺ lies too close to its triplet to be sure of its spin.", "ωB97M-V": 10.3, "PBE0-D3(BJ)": 10.28, "r²SCAN-D4": 10.15, "B2GP-PLYP-D3(BJ)": 10.23, "CCSD(T)": 10.31}], "agreement": {"margin": 0.05, "all methods": {"on_each_member's_sign": {"agree": 22, "disagree": 0}, "on_each_pair's_order": {"agree": 204, "disagree": 9, "too_close_to_tell": 18}}, "PBE0-D3(BJ) against ωB97M-V": {"on_each_member's_sign": {"agree": 22, "disagree": 0}, "on_each_pair's_order": {"agree": 214, "disagree": 1, "too_close_to_tell": 16}, "mean_difference": -0.0732, "mean_absolute_difference_as_percent_of_the_mean_size": 0.9, "mean_absolute_difference_in_changes_between_members_as_percent_of_their_mean_size": 10.0}, "r²SCAN-D4 against ωB97M-V": {"on_each_member's_sign": {"agree": 22, "disagree": 0}, "on_each_pair's_order": {"agree": 213, "disagree": 3, "too_close_to_tell": 15}, "mean_difference": -0.2, "mean_absolute_difference_as_percent_of_the_mean_size": 1.9, "mean_absolute_difference_in_changes_between_members_as_percent_of_their_mean_size": 14.4}, "B2GP-PLYP-D3(BJ) against ωB97M-V": {"on_each_member's_sign": {"agree": 22, "disagree": 0}, "on_each_pair's_order": {"agree": 215, "disagree": 1, "too_close_to_tell": 15}, "mean_difference": -0.0586, "mean_absolute_difference_as_percent_of_the_mean_size": 0.6, "mean_absolute_difference_in_changes_between_members_as_percent_of_their_mean_size": 6.8}, "CCSD(T) against ωB97M-V": {"on_each_member's_sign": {"agree": 21, "disagree": 0}, "on_each_pair's_order": {"agree": 197, "disagree": 1, "too_close_to_tell": 12}, "mean_difference": 0.011, "mean_absolute_difference_as_percent_of_the_mean_size": 0.5, "mean_absolute_difference_in_changes_between_members_as_percent_of_their_mean_size": 7.7}}}, {"quantity": "the threshold at 0 K of dissociative attachment, with the electron on what remains, in eV", "methods_and_checks": ["A threshold is the least energy that an electron has to bring for the parts at rest, with no barrier or resonance calculated, and a negative one means that the step gives out energy. Single points in PySCF, in a triple-zeta basis with diffuse functions (quadruple zeta for CCSD(T)), on ωB97X-D3(BJ) structures, with a shared spin–orbit shift and, unless the value is vertical, zero-point energy. A member may never have been made. Each ion has the lowest form that any start reached. Other isomers weren't searched for, and may lie lower. Thresholds of attachment aren't checked against measurements."], "members": [{"member": "e⁻ + TeMe2 → TeMe⁻ + CH3 (X = Me)", "ωB97M-V": 0.57, "PBE0-D3(BJ)": 0.59, "r²SCAN-D4": 0.41, "B2GP-PLYP-D3(BJ)": 0.55, "CCSD(T)": 0.52}, {"member": "e⁻ + Te(iPr)2 → Te(iPr)⁻ + iPr (X = iPr, isopropyl)", "ωB97M-V": 0.3, "PBE0-D3(BJ)": 0.28, "r²SCAN-D4": 0.1, "B2GP-PLYP-D3(BJ)": 0.33, "CCSD(T)": 0.31}, {"member": "e⁻ + Te(tBu)2 → Te(tBu)⁻ + tBu (X = tBu, tert-butyl)", "ωB97M-V": 0.13, "PBE0-D3(BJ)": 0.08, "r²SCAN-D4": -0.11, "B2GP-PLYP-D3(BJ)": 0.18, "CCSD(T)": 0.16}, {"member": "e⁻ + Te(CF3)2 → Te(CF3)⁻ + CF3 (X = CF3, trifluoromethyl)", "ωB97M-V": -0.42, "PBE0-D3(BJ)": -0.47, "r²SCAN-D4": -0.52, "B2GP-PLYP-D3(BJ)": -0.5, "CCSD(T)": -0.49}, {"member": "e⁻ + Te(vinyl)2 → Te(vinyl)⁻ + C2H3 (X = vinyl, vinyl)", "ωB97M-V": 0.68, "PBE0-D3(BJ)": 0.69, "r²SCAN-D4": 0.51, "B2GP-PLYP-D3(BJ)": 0.73, "CCSD(T)": 0.65}, {"member": "e⁻ + TePh2 → TePh⁻ + Ph (X = Ph)", "ωB97M-V": 0.62, "PBE0-D3(BJ)": 0.6, "r²SCAN-D4": 0.41, "B2GP-PLYP-D3(BJ)": 0.72}, {"member": "e⁻ + Te(SiH3)2 → Te(SiH3)⁻ + SiH3 (X = SiH3, silyl)", "ωB97M-V": 0.35, "PBE0-D3(BJ)": 0.33, "r²SCAN-D4": 0.19, "B2GP-PLYP-D3(BJ)": 0.39, "CCSD(T)": 0.27}, {"member": "e⁻ + Te(SiMe3)2 → Te(SiMe3)⁻ + SiMe3 (X = SiMe3, trimethylsilyl)", "ωB97M-V": 0.85, "PBE0-D3(BJ)": 0.81, "r²SCAN-D4": 0.64, "B2GP-PLYP-D3(BJ)": 0.86, "CCSD(T)": 0.72}, {"member": "e⁻ + TeF2 → TeF⁻ + F (X = F)", "ωB97M-V": 1.5, "PBE0-D3(BJ)": 1.45, "r²SCAN-D4": 1.58, "B2GP-PLYP-D3(BJ)": 1.51, "CCSD(T)": 1.57}, {"member": "e⁻ + TeCl2 → TeCl⁻ + Cl (X = Cl)", "ωB97M-V": 0.21, "PBE0-D3(BJ)": 0.3, "r²SCAN-D4": 0.32, "B2GP-PLYP-D3(BJ)": 0.2, "CCSD(T)": 0.18}, {"member": "e⁻ + TeBr2 → TeBr⁻ + Br (X = Br)", "ωB97M-V": -0.39, "PBE0-D3(BJ)": -0.18, "r²SCAN-D4": -0.16, "B2GP-PLYP-D3(BJ)": -0.27, "CCSD(T)": -0.36}, {"member": "e⁻ + TeI2 → TeI⁻ + I (X = I)", "ωB97M-V": -0.97, "PBE0-D3(BJ)": -0.72, "r²SCAN-D4": -0.76, "B2GP-PLYP-D3(BJ)": -0.78, "CCSD(T)": -0.92}, {"member": "e⁻ + Te(NCO)2 → Te(NCO)⁻ + NCO (X = NCO, isocyanato)", "ωB97M-V": 0.01, "PBE0-D3(BJ)": 0.09, "r²SCAN-D4": 0.06, "B2GP-PLYP-D3(BJ)": 0.16, "CCSD(T)": 0.03}, {"member": "e⁻ + Te(NH2)2 → Te(NH2)⁻ + NH2 (X = NH2, amido)", "ωB97M-V": 0.75, "PBE0-D3(BJ)": 0.74, "r²SCAN-D4": 0.63, "B2GP-PLYP-D3(BJ)": 0.74, "CCSD(T)": 0.72}, {"member": "e⁻ + Te(NHMe)2 → Te(NHMe)⁻ + NHMe (X = NHMe, methylamido)", "ωB97M-V": 0.45, "PBE0-D3(BJ)": 0.45, "r²SCAN-D4": 0.31, "B2GP-PLYP-D3(BJ)": 0.5, "CCSD(T)": 0.48}, {"member": "e⁻ + Te(NMe2)2 → Te(NMe2)⁻ + NMe2 (X = NMe2, dimethylamido)", "ωB97M-V": 0.12, "PBE0-D3(BJ)": 0.11, "r²SCAN-D4": -0.05, "B2GP-PLYP-D3(BJ)": 0.2, "CCSD(T)": 0.18}, {"member": "e⁻ + Te(NEtMe)2 → Te(NEtMe)⁻ + NEtMe (X = NEtMe, ethylmethylamido)", "ωB97M-V": 0.06, "PBE0-D3(BJ)": 0.06, "r²SCAN-D4": -0.11, "B2GP-PLYP-D3(BJ)": 0.15, "CCSD(T)": 0.13}, {"member": "e⁻ + Te(OH)2 → Te(OH)⁻ + OH (X = OH, hydroxo)", "ωB97M-V": 1.04, "PBE0-D3(BJ)": 1.02, "r²SCAN-D4": 1.05, "B2GP-PLYP-D3(BJ)": 1.07, "CCSD(T)": 1.09}, {"member": "e⁻ + Te(OMe)2 → Te(OMe)⁻ + OCH3 (X = OMe, methoxo)", "ωB97M-V": 0.42, "PBE0-D3(BJ)": 0.36, "r²SCAN-D4": 0.36, "B2GP-PLYP-D3(BJ)": 0.55, "CCSD(T)": 0.57}, {"member": "e⁻ + Te(OiPr)2 → Te(OiPr)⁻ + OiPr (X = OiPr, isopropoxo)", "ωB97M-V": 0.54, "PBE0-D3(BJ)": 0.5, "r²SCAN-D4": 0.48, "B2GP-PLYP-D3(BJ)": 0.68, "CCSD(T)": 0.69}, {"member": "e⁻ + Te(SH)2 → Te(SH)⁻ + SH (X = SH, sulfanyl)", "ωB97M-V": 0.15, "PBE0-D3(BJ)": 0.27, "r²SCAN-D4": 0.22, "B2GP-PLYP-D3(BJ)": 0.17, "CCSD(T)": 0.1}, {"member": "e⁻ + Te(SMe)2 → Te(SMe)⁻ + SMe (X = SMe, methanethiolato)", "ωB97M-V": 0.17, "PBE0-D3(BJ)": 0.27, "r²SCAN-D4": 0.22, "B2GP-PLYP-D3(BJ)": 0.23, "CCSD(T)": 0.15}], "agreement": {"margin": 0.05, "all methods": {"on_each_member's_sign": {"agree": 18, "disagree": 2, "too_close_to_tell": 2}, "on_each_pair's_order": {"agree": 182, "disagree": 12, "too_close_to_tell": 37}}, "PBE0-D3(BJ) against ωB97M-V": {"on_each_member's_sign": {"agree": 21, "disagree": 0, "too_close_to_tell": 1}, "on_each_pair's_order": {"agree": 206, "disagree": 0, "too_close_to_tell": 25}, "mean_difference": 0.0223, "mean_absolute_difference_as_percent_of_the_mean_size": 11.9, "mean_absolute_difference_in_changes_between_members_as_percent_of_their_mean_size": 15.2}, "r²SCAN-D4 against ωB97M-V": {"on_each_member's_sign": {"agree": 18, "disagree": 2, "too_close_to_tell": 2}, "on_each_pair's_order": {"agree": 199, "disagree": 7, "too_close_to_tell": 25}, "mean_difference": -0.0618, "mean_absolute_difference_as_percent_of_the_mean_size": 27.9, "mean_absolute_difference_in_changes_between_members_as_percent_of_their_mean_size": 27.6}, "B2GP-PLYP-D3(BJ) against ωB97M-V": {"on_each_member's_sign": {"agree": 21, "disagree": 0, "too_close_to_tell": 1}, "on_each_pair's_order": {"agree": 200, "disagree": 0, "too_close_to_tell": 31}, "mean_difference": 0.0559, "mean_absolute_difference_as_percent_of_the_mean_size": 13.7, "mean_absolute_difference_in_changes_between_members_as_percent_of_their_mean_size": 12.8}, "CCSD(T) against ωB97M-V": {"on_each_member's_sign": {"agree": 20, "disagree": 0, "too_close_to_tell": 1}, "on_each_pair's_order": {"agree": 185, "disagree": 0, "too_close_to_tell": 25}, "mean_difference": 0.011, "mean_absolute_difference_as_percent_of_the_mean_size": 12.0, "mean_absolute_difference_in_changes_between_members_as_percent_of_their_mean_size": 13.7}}}]}